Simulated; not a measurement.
{"formula": "CeOsSi3", "space_group": "I4mm", "property": "orbital make-up of the electronic states", "method": {"name": "r²SCAN, with Löwdin's projections of the states", "program": "our DFT code", "known_error": "In our tests on 61 crystals, our DFT code and VASP agreed within 0.05 eV on a centre and 1 point on a share nine times in ten, but another choice of orbitals often changes a share by 10 to 60% of itself, and typically moves a centre by 0.1 eV, or by 0.3 for an early metal's d and 0.7 for a metal's p."}, "notes": ["Our DFT code projects the states on free atoms' orbitals, made orthogonal by Löwdin's method, and our own script averages over energy, so counts and shares are approximate.", "A shell's centre is the mean energy of the middle 80% of its filled states, over all its element's atoms, and its marks are the means around their 10% and 90% points. Its count includes its share of the bonds, so a formally empty shell has one too.", "Energies are from the Fermi level, and states are counted down to −12 eV, or −17 for Ce 5d and Si 3p. A shell may have gaps between its marks, so its centre is a mean and needn't be a level. Weight in a distant band can pull a mark far out, and the centre too.", "Densities of states are of both spins, and are converged to about 5%, except beside narrow peaks and in dips. Those at the Fermi level are averaged over about 0.1 eV, so beside a steep edge they take in its tail.", "The rest of the states lies in shells that aren't named, such as most elements' outer s, or in no orbital, as between the atoms. Most metals' empty p shells aren't projected on, so their neighbours' counts and shares take in part of that weight.", "The d shell of Ce is wide enough to take in part of the neighbours' states, so its weight in the filled states and at the Fermi level can be too high.", "These states are calculated without spin–orbit coupling, which would split Ce 4f and Os 5d.", "The remaining notes are on the crystal's structure and ground state.", "r²SCAN leaves the 4f electron of trivalent Ce at the Fermi level, which can make an insulator a metal. A partly filled 4f shell has several states in r²SCAN, and a calculation can end in one that is up to 0.1 eV per atom above the lowest.", "r²SCAN can give a metal moments that are too large, or that the real one lacks, and can choose the wrong order."], "caution": "The crystal's structure or ground state is in some doubt; see the notes after the results.", "values": {"filled_shells": {"Ce 5d": {"electrons_per_atom": 2.4, "centre_eV": -3.19, "lower_mark_eV": -8.5, "upper_mark_eV": -0.7}, "Ce 4f": {"electrons_per_atom": 1.1, "centre_eV": -0.58, "lower_mark_eV": -2.5, "upper_mark_eV": -0.1}, "Os 5d": {"electrons_per_atom": 7.3, "centre_eV": -3.01, "lower_mark_eV": -5.7, "upper_mark_eV": -1.1}, "Si 3p": {"electrons_per_atom": 2.6, "centre_eV": -3.77, "lower_mark_eV": -8.2, "upper_mark_eV": -1.1}}, "states_at_the_fermi_level_per_eV_per_atom": 0.62, "mean_states_per_eV_per_atom_in_ranges_from_the_fermi_level": {"−1.5 to 0 eV": 0.58, "−0.3 to 0 eV": 0.58, "0 to 0.3 eV": 0.58, "0 to 1.5 eV": 1.76}, "shares_at_the_fermi_level_percent": {"Ce 4f": 60, "Si 3p": 16, "Os 5d": 10, "Ce 5d": 6, "the rest": 8}, "states_at_the_fermi_level_per_eV_per_atom_of_its_element": {"Ce 5d": 0.19, "Ce 4f": 1.84, "Os 5d": 0.32, "Si 3p": 0.16}}, "structure": {"cell": {"a": 4.211, "c": 9.985}, "sites": [["Ce", "2a", 0, 0, 0], ["Os", "2a", 0, 0, 0.3391], ["Si", "2a", 0, 0, 0.5734], ["Si", "4b", 0, 0.5, 0.2314]], "relaxed_in": "r²SCAN", "starting_structure": "a calculated one from the Materials Project"}, "ground_state": {"method": "r²SCAN", "program": "our DFT code", "energy_above_hull_meV_per_atom": 0, "magnetic_order": "antiferromagnetic", "kind_of_order_is_decided_in_this_method": false}, "notes_on_the_results": {"notes": ["Within 1.5 eV of the Fermi level the density of states, per eV and atom and averaged over about 0.1 eV, is highest (4.97) at +1.15 eV. It stays above half of that from +1.02 to +1.33 eV. Within 1.5 eV of the Fermi level it is lowest (0.36) at +0.30 eV.", "The remaining notes are on the crystal's structure and ground state.", "The magnetic order is undecided, since the lowest states are too close to rank with confidence."]}, "run_times": {"this_property": ["Our DFT code, r²SCAN single point with density of states (10 atoms, 324 k-points, 1,792-point k-mesh for the density of states, spin-polarised): 65 s on 16 vCPUs (AMD EPYC)."]}}